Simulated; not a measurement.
{"formula": "Cu4Te5Se", "space_group": "Pmmn", "property": "Bader charges", "method": {"name": "r²SCAN, with Bader's analysis of the density", "program": "our DFT code", "known_error": "In our tests on over 100 crystals, our DFT code's and VASP's mean charges of an element differed by 0.01 e in the median, and by about 0.3 e at most, in perchlorates, where our DFT code's match a calculation with all the electrons."}, "notes": ["Sites are numbered by element in the order of the structure's list, and are given only where an element's atoms differ by 0.05 e or more.", "A Bader charge is not an oxidation state: in a salt it's usually smaller, and in an alloy it also counts how the atoms share the space.", "Our own script averages the atoms' charges, and gives any maximum of the density on a bond between two like atoms of a non-metal or metalloid to those atoms.", "Electrons between the atoms, as in an electride, count as an atom's unless the density has a maximum there.", "The values leave out spin–orbit coupling."], "values": {"mean_charges_e": {"Cu": 0.3, "Te": -0.12, "Se": -0.59}, "charges_of_unlike_sites_e": {"Cu1": 0.33, "Cu2": 0.28, "Te1": -0.26, "Te2": -0.09}, "mean_basin_volumes_Å3": {"Cu": 14.3, "Te": 31.3, "Se": 25.9}}, "structure": {"origin_choice": 2, "cell": {"a": 8.085, "b": 8.811, "c": 6.737}, "sites": [["Cu", "4e", 0.25, 0.5099, 0.0059], ["Cu", "4f", 0.5147, 0.25, 0.5803], ["Te", "2a", 0.25, 0.25, 0.7879], ["Te", "8g", 0.0015, 0.593, 0.7554], ["Se", "2b", 0.25, 0.75, 0.2091]], "relaxed_in": "r²SCAN", "starting_structure": "a calculated one from the Alexandria database"}, "ground_state": {"method": "r²SCAN", "program": "our DFT code", "energy_above_hull_meV_per_atom": 84, "magnetic_order": "none"}, "run_times": {"this_property": ["Our DFT code, r²SCAN single point with Bader charges (20 atoms, 180 k-points): 58 s on 16 vCPUs (Intel Xeon)."]}}